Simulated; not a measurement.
{"formula": "NaBaY(BO3)2", "space_group": "R-3", "property": "refractive index and optical absorption", "method": {"name": "r²SCAN by independent particles, moved to HSE06's gap, without excitons, local fields, phonons or spin–orbit coupling", "program": "dft", "known_error": "In our tests on 54 crystals with direct gaps over 1.2 eV, it missed the refractive index measured below the gap by 3% on average, while Abbe numbers were about a quarter too high, and absorption near the edge was often only half the measured."}, "notes": ["The remaining notes are on the crystal's structure and ground state.", "The gap in r²SCAN is typically 20 to 30% too narrow, by our tests."], "values": {"refractive_index_at_long_wavelengths": 1.7, "electronic_permittivity": 2.9, "refractive_index_at_589_nm": 1.72, "refractive_index_at_589_nm_by_polarisation": {"across c": 1.74, "along c": 1.69}, "birefringence_at_long_wavelengths": 0.047, "birefringence_at_589_nm": 0.049, "abbe_number": 56, "onset_of_direct_absorption_at_1_per_μm_eV": 6.59, "onset_above_band_gap_eV": 0.96, "onset_of_direct_absorption_at_10_per_μm_eV": 7.2, "direct_absorption_at_589_nm_per_μm": 0, "efficiency_of_an_ideal_solar_cell_0.5_μm_thick_by_direct_absorption_percent": 0.0}, "structure": {"cell": {"a": 5.345, "c": 35.929}, "sites": [["Na", "6c", 0, 0, 0.1172], ["Ba", "6c", 0, 0, 0.3984], ["Y", "3a", 0, 0, 0], ["Y", "3b", 0, 0, 0.5], ["B", "6c", 0, 0, 0.2062], ["B", "6c", 0, 0, 0.294], ["O", "18f", 0.0421, 0.4609, 0.8727], ["O", "18f", 0.0369, 0.5166, 0.3729]], "relaxed_in": "r²SCAN", "starting_structure": "a calculated one from the Materials Project"}, "ground_state": {"method": "r²SCAN", "program": "dft", "energy_above_hull_meV_per_atom": 12, "magnetic_order": "none"}, "notes_on_the_results": {"notes": ["Every transition is moved up by 1.04 eV, which makes the least direct gap 5.63 eV, as in HSE06. That is also its band gap.", "The transition across r²SCAN's least direct gap, at Γ, is forbidden or nearly so: its Kane energy 2|p|²/m is under 0.01 eV. The first transition at that point whose mean Kane energy is 1 eV or more lies 1.01 eV higher.", "Direct absorption that is under 1 per μm, but can still matter in a thick piece, begins at the least direct gap of 5.63 eV.", "Some polarisation reaches 1 per μm at 6.54 eV, and at 6.76 eV all of them do, a spread of 0.22 eV. By axis, it is first reached at 6.54 eV across c and 6.76 eV along c.", "Up to 13 eV, the mean ε₂, smoothed by 0.1 eV, has a peak of 5.2 at 9.1 eV.", "The onsets share the error of HSE06's gap. In our tests on crystals other than halides to which it gave 4 to 6 eV, HSE06 missed 14 measured band gaps by 0.4 eV on average, nearly always too narrow, and 28 edges of absorption by as much, either way."]}, "run_times": {"this_property": ["HSE06 single point with band energies (22 atoms, 25 k-points, bands at 3 k-points): 13 s on 16 vCPUs (AMD EPYC).", "r²SCAN single point with independent-particle optics (22 atoms, 64 k-points, 157 bands, k·p interpolation between the k-points): 41 s on 4 vCPUs (Intel Xeon 6975P-C).", "r²SCAN single point with independent-particle optics (22 atoms, 64 k-points, 1 k-point for the optics, 61 empty bands): 23 s on 4 vCPUs (Intel Xeon 6975P-C).", "Together these used 7.7 vCPU-minutes."]}}